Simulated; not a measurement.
{"formula": "Ni4Ge3Si", "space_group": "Pm", "property": "optical response and colour of a metal", "method": {"name": "r²SCAN", "program": "dft", "known_error": "In our tests on 21 metals, its reflectance near 633 nm missed the measured one by 4 percentage points in the median, but by 19 to 28 in copper, TiN and AuAl₂, and in an earlier test by 38 in VN."}, "notes": ["The spectrum is that of independent particles, without local fields or spin–orbit coupling. The free electrons' damping isn't calculated, but taken as 0.1 eV. The transitions between bands are smeared by 0.1 eV, and their lifetimes, which would smooth peaks and dips, are left out.", "A reflectance is a flat surface's at normal incidence, and the colour is that of its mirror reflection in daylight. They and ε are means over polarisations. The film is free-standing and has that mean ε, and the sunlight is AM1.5G. The sphere is far smaller than the wavelength, and a value for a range is a mean over photon energy.", "The lowest plasmon is taken as the first energy at which ε₁ rises through zero with an ε₂ under 2, or under 5 if that zero is sharp. The strongest peak of energy loss can lie far higher. Over 8 eV ε₁ often grazes zero, so the plasmon can be many eV wide, and another zero could have counted. Its energy hasn't been tested against measurement."], "structure": {"cell": {"a": 5.279, "b": 3.407, "c": 5.758, "beta": 90.02}, "sites": [["Ni", "1a", 0, 0, 0], ["Ni", "1a", 0.4822, 0, 0.1147], ["Ni", "1b", 0.0057, 0.5, 0.6059], ["Ni", "1b", 0.4982, 0.5, 0.4858], ["Ge", "1a", 0.3107, 0, 0.7153], ["Ge", "1a", 0.811, 0, 0.3833], ["Ge", "1b", 0.6883, 0.5, 0.8887], ["Si", "1b", 0.1854, 0.5, 0.2183]], "relaxed_in": "r²SCAN", "starting_structure": "a calculated one from the Open Quantum Materials Database"}, "values": {"unscreened_plasma_energy_of_free_electrons_eV": 5.19, "least_unscreened_plasma_energy_over_polarisations_eV": 4.69, "polarisation_of_plasmon_and_onset": "in the direction in which the crystal conducts best", "lowest_plasmon_eV": 19.42, "interband_onset_eV": null, "reflectance_percent": {"450 nm": 48, "550 nm": 55, "633 nm": 55, "650 nm": 55}, "permittivity_at_633_nm": {"ε1": 3.2, "ε2": 24}, "interband_ε2": {"0.5 eV": 28, "0.75 eV": 21, "1 eV": 17, "1.25 eV": 19, "1.5 eV": 21, "2 eV": 24, "3 eV": 14, "5 eV": 13}, "colour_CIELAB": {"L*": 79, "a*": -1, "b*": 6, "C*": 6}, "sunlight_absorbed_by_an_opaque_piece_percent": 44, "daylight_through_a_10_nm_film_percent": 21, "width_of_hyperbolic_range_eV": 0.0, "absorption_of_a_small_sphere_in_water_um2_per_um3": {"400 to 700 nm": 14, "700 to 1350 nm": 5.9}, "mean_interband_ε2_from_800_to_2500_nm": 20}, "ground_state": {"method": "r²SCAN", "program": "dft", "energy_above_hull_meV_per_atom": 21, "magnetic_order": "none"}, "notes_on_the_results": {"notes": ["The free electrons' plasma energy is 5.19 eV (5.4 along b, 5.4 at 3° from a and 4.7 nearly perpendicular to the ab plane). The plasmon is given for light polarised in the direction in which the crystal conducts best. That polarisation's ε₁ first rises through zero at 1.19 eV, but with an ε₂ of 23 that is too damped to count as a plasmon. The lowest zero that is sharp, or has little loss, is the plasmon at 19.42 eV.", "Up to 8 eV, the mean ε₂ of the transitions between bands has local peaks of 25 at 1.8 eV and 18 at 4.4 eV. For light polarised in the direction in which the crystal conducts best, the ε₂ of the transitions between bands is already over 1 at 0.3 eV, the lowest energy that is looked at, so no onset is given. A clear window, in which it stays under 1 just above the plasmon, is looked for only where the plasmon lies under 5 eV.", "At 633 nm, by axis, ε is −2.3 + 29i along b, 0.82 + 23i nearly perpendicular to the ab plane and 11 + 22i at 5° from a. Depending on the polarisation, the reflectance runs from 50 to 61%, a contrast of 10 points by the unrounded values.", "The absorption of a small sphere of it in water has no strong, clear peak between 0.5 and 5 eV, but rises to 40 μm² per μm³ by 5 eV. The sphere's plasmon needs ε₁ near −3.5 and a small ε₂.", "From 1.90 eV to 3.38 eV, ε₁ is negative for one polarisation and positive for another, and that is the widest of several such stretches. But to count as hyperbolic it has to be larger in size than ε₂ in both, and no such range is 0.05 eV wide. Within that stretch it comes nearest at 2.12 eV, where ε is −4.3 + 23i along b and 7.6 + 24i along a."]}, "run_times": {"this_property": ["r²SCAN single point with independent-particle optics (8 atoms, 540 k-points, 54 empty bands): 17 min on 16 vCPUs (AMD EPYC)."]}}